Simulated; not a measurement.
{"formula": "CdReO4Br", "space_group": "C2/m", "property": "spin–orbit splittings at the band edges", "method": {"name": "r²SCAN with spin–orbit coupling", "program": "dft", "known_error": "In our tests on 11 semiconductors with no atom heavier than tellurium, r²SCAN's split-off energies were typically 5% under the measured ones (in Carrier and Wei, arXiv:cond-mat/0403409), while its gaps are usually too narrow, and its spin splittings have had only one test against measurement (Sakano et al., arXiv:1205.3005)."}, "notes": ["The bands, and so the gap, were made self-consistent with spin–orbit coupling, with no atom moved.", "The crystal has an inversion, which with time reversal keeps every level twofold, so no band's spins are split.", "Coordinates of k are in the reciprocal axes of the conventional cell.", "The remaining notes are on the crystal's structure and ground state.", "The gap in r²SCAN is typically 20 to 30% too narrow, by our tests."], "structure": {"cell": {"a": 9.424, "b": 7.355, "c": 9.761, "beta": 117.16}, "sites": [["Cd", "4i", 0.0402, 0, 0.2021], ["Re", "4i", 0.2942, 0, 0.6553], ["O", "4i", 0.122, 0, 0.6768], ["O", "4i", 0.2431, 0, 0.4611], ["O", "8j", 0.0933, 0.3093, 0.2601], ["Br", "4i", 0.2258, 0, 0.0638]], "relaxed_in": "r²SCAN", "starting_structure": "a calculated one from the Alexandria database"}, "values": {"r²SCAN_gap_without_the_coupling_eV": 2.86, "r²SCAN_gap_with_the_coupling_eV": 2.8, "valence_top_at": "zone-boundary point k = (1, 0, −0.5)", "conduction_bottom_at": "near k = (0.58, 0, −0.54)", "valence_spin_splitting_meV": 0, "valence_spin_splitting_coefficient_α_eV_Å": 0, "conduction_spin_splitting_meV": 0, "conduction_spin_splitting_coefficient_α_eV_Å": 0}, "ground_state": {"method": "r²SCAN", "program": "dft", "energy_above_hull_meV_per_atom": 10, "magnetic_order": "none"}, "notes_on_the_results": {"notes": ["Without the coupling, neither edge is a threefold level that lies clear of the other bands, so no split-off energy is given."]}, "run_times": {"this_property": ["r²SCAN+SOC single point with band energies (14 atoms, 36 k-points, with a search for the band edges over many further k-points): 21 s on 16 vCPUs (Intel Xeon)."]}}